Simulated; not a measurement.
{"formula": "Sr2AgBiO6", "space_group": "P2_1/c", "property": "band gap", "method": {"name": "HSE06, without phonons or spin–orbit coupling, but for the values that name the coupling", "program": "dft", "known_error": "In our one test on a compound with trivalent Cu, Ag or Au, the mixed-valent AgO, HSE06's gap was a few tenths of an eV narrower than the measured one, though it often overstates other metals' gaps between d levels."}, "notes": ["The change that spin–orbit coupling makes to the gap is from HSE06 made self-consistent with it.", "Coordinates of k are in the reciprocal axes of the conventional cell."], "structure": {"cell": {"a": 5.346, "b": 5.633, "c": 11.174, "beta": 117.14}, "sites": [["Ag", "2a", 0, 0, 0], ["Sr", "4e", 0.2864, 0.0354, 0.7541], ["Bi", "2d", 0.5, 0, 0.5], ["O", "4e", 0.2113, 0.0169, 0.3025], ["O", "4e", 0.2755, 0.7334, 0.0696], ["O", "4e", 0.3344, 0.2161, 0.0719]], "relaxed_in": "r²SCAN", "starting_structure": "a calculated one from the Alexandria database"}, "values": {"band_gap_eV": 2.43, "gap_type": "indirect", "valence_top_at": "Γ", "conduction_bottom_at": "zone-boundary point k = (0.5, 0.5, 0)", "least_direct_gap_eV": 2.52, "least_direct_gap_at": "zone-boundary point k = (0.5, 0.5, −0.5)", "band_gap_with_spin_orbit_eV": 2.43, "least_direct_gap_with_spin_orbit_eV": 2.52}, "ground_state": {"method": "r²SCAN", "program": "dft", "energy_above_hull_meV_per_atom": 46, "band_gap_eV": 1.51, "band_gap_with_spin_orbit_eV": 1.52, "magnetic_order": "none"}, "notes_on_the_results": {"notes": ["In hindsight, the test on AgO probably shows no error of HSE06's."]}, "run_times": {"this_property": ["HSE06 single point with band energies, 2 runs (20 atoms): 16 s (12 k-points, bands at 2 k-points) and 31 s (36 k-points, bands at 8 k-points) on 16 vCPUs (AMD EPYC).", "HSE06+SOC single point with band energies (20 atoms, 12 k-points, bands at 2 k-points): 63 s on 32 vCPUs (AMD EPYC).", "Together these used 46 vCPU-minutes."]}}